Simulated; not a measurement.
{"formula": "Ru5AlSi4", "space_group": "P4/mmm", "property": "optical response and colour of a metal", "method": {"name": "r²SCAN", "program": "dft", "known_error": "In our tests on 21 metals, its reflectance near 633 nm missed the measured one by 4 percentage points in the median, but by 19 to 28 in copper, TiN and AuAl₂, and in an earlier test by 38 in VN."}, "notes": ["The spectrum is that of independent particles, without local fields or spin–orbit coupling. The free electrons' damping isn't calculated, but taken as 0.1 eV. The transitions between bands are smeared by 0.1 eV, and their lifetimes, which would smooth peaks and dips, are left out.", "A reflectance is a flat surface's at normal incidence, and the colour is that of its mirror reflection in daylight. They and ε are means over polarisations. The film is free-standing and has that mean ε, and the sunlight is AM1.5G. The sphere is far smaller than the wavelength, and a value for a range is a mean over photon energy. The dip is the lowest clear local minimum from 390 to 750 nm, and its place is only rough.", "The lowest plasmon is taken as the first energy at which ε₁ rises through zero with an ε₂ under 2, or under 5 if that zero is sharp. The strongest peak of energy loss can lie far higher. Over 8 eV ε₁ often grazes zero, so the plasmon can be many eV wide, and another zero could have counted. Its energy hasn't been tested against measurement."], "structure": {"cell": {"a": 2.921, "c": 14.647}, "sites": [["Ru", "1a", 0, 0, 0], ["Ru", "2g", 0, 0, 0.1971], ["Ru", "2g", 0, 0, 0.3928], ["Al", "1d", 0.5, 0.5, 0.5], ["Si", "2h", 0.5, 0.5, 0.1003], ["Si", "2h", 0.5, 0.5, 0.3022]], "relaxed_in": "r²SCAN", "starting_structure": "a calculated one from the Open Quantum Materials Database"}, "values": {"unscreened_plasma_energy_of_free_electrons_eV": 5.47, "least_unscreened_plasma_energy_over_polarisations_eV": 4.64, "polarisation_of_plasmon_and_onset": "across c", "lowest_plasmon_eV": 23.81, "interband_onset_eV": null, "reflectance_percent": {"450 nm": 40, "550 nm": 38, "633 nm": 34, "650 nm": 33}, "permittivity_at_633_nm": {"ε1": 7.3, "ε2": 8.6}, "dip_in_reflectance": {"wavelength_nm": 690, "reflectance_percent": 31}, "interband_ε2": {"0.5 eV": 33, "0.75 eV": 10, "1 eV": 5.7, "1.25 eV": 7.8, "1.5 eV": 7.1, "2 eV": 8.6, "3 eV": 14, "5 eV": 7.5}, "colour_CIELAB": {"L*": 67, "a*": -1, "b*": -4, "C*": 4}, "sunlight_absorbed_by_an_opaque_piece_percent": 48, "daylight_through_a_10_nm_film_percent": 38, "width_of_hyperbolic_range_eV": 0.0, "absorption_of_a_small_sphere_in_water_um2_per_um3": {"400 to 700 nm": 10, "700 to 1350 nm": 12}, "mean_interband_ε2_from_800_to_2500_nm": 10}, "ground_state": {"method": "r²SCAN", "program": "dft", "energy_above_hull_meV_per_atom": 4, "magnetic_order": "none"}, "notes_on_the_results": {"notes": ["The DFT code found the electrons' ground state again for the spectrum, with its own PAW datasets, at the structure that an earlier build had relaxed. The spectrum's ε₁ includes, at each photon energy, the part from the empty bands above those that are summed, and from the atoms' cores where their datasets allow that.", "The free electrons' plasma energy is 5.47 eV (5.8 across c and 4.6 along c). The plasmon is given for light polarised across c, where the crystal conducts best. That polarisation's ε₁ first rises through zero at 1.53 eV, but with an ε₂ of 4.9 that is too damped to count as a plasmon. With such a loss a zero counts only if its width is under a fifth of its energy, and this one's width is 0.34 eV. The lowest zero that is sharp, or has little loss, is the plasmon at 23.81 eV.", "Up to 8 eV, the mean ε₂ of the transitions between bands has a local peak of 18 at 3.2 eV. For light polarised across c, the ε₂ of the transitions between bands is already over 1 at 0.3 eV, the lowest energy that is looked at, so no onset is given. A clear window, in which it stays under 1 just above the plasmon, is looked for only where the plasmon lies under 5 eV.", "At 633 nm, depending on the polarisation, it reflects 33% across c and 36% along c, a contrast of 3 points.", "Between 0.5 and 5 eV, a small sphere of it in water absorbs with its most prominent peak at 1.43 eV, where its cross-section for each volume is 26 μm² per μm³ and ε is −3.3 + 4.5i. By 5 eV that cross-section has risen further, to 59. The sphere's plasmon needs ε₁ near −3.5 and a small ε₂.", "From 4.54 eV to 4.76 eV, ε₁ is negative for one polarisation and positive for another, and that is the widest of several such stretches. But to count as hyperbolic it has to be larger in size than ε₂ in both, and no such range is 0.05 eV wide. Within that stretch it comes nearest at 4.64 eV, where ε is 1.3 + 11i across c and −1.4 + 12i along c."]}, "run_times": {"this_property": ["r²SCAN single point with independent-particle optics (10 atoms, 484 k-points, 66 empty bands, k·p interpolation between 242 of the k-points): 69 s on 16 vCPUs (Intel Xeon)."]}}